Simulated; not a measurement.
{"formula": "Y4Co3", "space_group": "P-3", "property": "magnetic ground state among collinear orders", "method": {"name": "r²SCAN", "program": "dft", "known_error": "On metals of V to Ni other than oxides and halides in our tests, it told rightly whether a magnet has a net moment or is an antiferromagnet in 82 of 96, made strong magnets' net moments 14% too large on average, and gave moments to 13 of 22 that have no magnetic order. Its competing phases and elements may have used any of our builds. Put on one zero, their energies agreed within 0.13 meV per atom in nine of ten, but about one magnetic run in fifty ended in another state."}, "notes": ["The moments are spins alone, and a site's is that within a sphere whose radius is about 0.4 of its atom's shortest bond.", "A label such as Y2 counts that element's sites, in the structure's order.", "r²SCAN puts the magnetic metals Cr, Fe and Co too low in energy beside many of their compounds, so one that has been made can seem unstable, most of all where that element is among its competing phases.", "Plain r²SCAN's moments in the antiferromagnetic metals that we tested were about right where the measured ones are large, but 1 to 2 μB too high where those are about 2 μB or less. Plain r²SCAN also gives moments, small or large, to many metals that have no magnetic order."], "caution": "Some of these results are doubtful; see the notes after them.", "structure": {"cell": {"a": 11.178, "c": 4.276}, "sites": [["Y", "6g", 0.0164, 0.2409, 0.2495], ["Y", "6g", 0.1323, 0.6199, 0.2446], ["Co", "1a", 0, 0, 0], ["Co", "2d", "1/3", "2/3", 0.7367], ["Co", "6g", 0.1602, 0.4464, 0.7477]], "relaxed_in": "r²SCAN", "starting_structure": "a calculated one from the Materials Project"}, "values": {"magnetic_order": "antiferromagnetic", "kind_of_order_is_decided_in_this_method": true, "net_moment_μB_per_formula_unit": 0.0, "site_moments_μB": {"Y2": [0.09, -0.09], "Co1": [1.3, -1.3], "Co2": [1.43, -1.43], "Co3": [1.4, -1.4]}, "list_of_orders": [{"order": "the ground state's order (spins opposed in all of the Co1–Co1 pairs at 4.28 Å and all of the Co1–Co3 pairs at 4.51 Å)", "energy_meV_per_magnetic_atom": -56}, {"order": "spins opposed in all of the Co1–Co1 pairs at 4.28 Å and none of the Co1–Co3 pairs at 4.51 Å", "energy_meV_per_magnetic_atom": -41}, {"order": "spins opposed in none of the Co1–Co1 pairs at 4.28 Å and half of the Co1–Co3 pairs at 4.51 Å", "energy_meV_per_magnetic_atom": -36}, {"order": "parallel spins on Co1, Co2 and Co3", "energy_meV_per_magnetic_atom": 0}]}, "measured": ["Measured on Y4Co3 (phase not stated): saturation moment per atom 0.013 μB (4.2 K, crystalline compound)."], "ground_state": {"method": "r²SCAN", "program": "dft", "energy_above_hull_meV_per_atom": 92}, "notes_on_the_results": {"notes": ["By their coarse meshes of k-points, the list's energies can be several meV off.", "Spins are parallel out to 3.89 Å, and opposed in all of the Co1–Co1 pairs at 4.28 Å and in all of the Co2–Co2 pairs at 4.28 Å. The spins form alternating (001) layers, 1.1 to 2.1 Å apart.", "This is the lowest state found from 60 collinear starts. The list's distances and energies, per Co, are from rougher runs with fewer k-points, on one structure close to the final one. With the two compared states relaxed and with the full k-points, this state lies 28 meV per Co below the state whose large Co spins are parallel. The list leaves out further states, from −1.8 up."]}}